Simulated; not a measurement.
{"material": "monolayer ZrNCl on VSe₂", "family": "contacts to monolayer semiconductors", "design": {"channel": "ZrNCl", "contact": "VSe2", "face": null}, "system": "monolayer ZrNCl on VSe₂", "channel": "ZrNCl", "contact": "VSe₂", "contact_structure": "1T", "contact_face": "(0001)", "method": "One unstrained sheet on a slab of the contact, relaxed in r²SCAN+rVV10 by our DFT code, with 0.1 eV of Gaussian smearing, from a structure that the learned potential PET-MAD had chosen and relaxed. The free sheet's HSE06 band edges, with spin–orbit shifts from r²SCAN in VASP, are placed by the electrostatic potential at the sheet's innermost atoms. The values are the cells' weighted mean.", "check_against_measurements": {"summary": "Against published spectra of 18 monolayers on clean conductors (such as those of Bruix et al.), hole barriers were 0.20 eV off (root mean square, and 0.64 at worst), and the change from one channel to another 0.13 eV off, while three monolayer transistors' electron barriers (Xing et al. and Liu et al.) were 0.16 to 0.63 eV under the calculated ones. The change from one contact to another is much less sure: in those spectra it was 0.23 eV off, no better than predicting no change (0.20), and in devices, mostly of thicker flakes that were calculated as one sheet, it was 0.34 eV off against 0.42, a gain that rests on one laboratory's series, with only 5 of 14 large calculated changes measured at half their size or more. One more measured contact gave no result, as its relaxation didn't settle. A later comparison, with one spectrum each of MoSSe, WSSe, PtTe₂, phosphorene, arsenene and PbI₂ (such as that of Sakano et al.), was worse: their hole barriers were 0.38 eV off (0.73 for phosphorene), and a change of channel 0.41 eV, against 0.73 for predicting none. Beyond those, only the dichalcogenides of Mo and W, PtSe₂, InSe and GaSe were compared. The other properties, the metallic compounds and most of the other contacts weren't.", "properties": {"electron barrier": {"bar": "missed, with an error of 0.23 eV in a change of contact in spectra, against 0.20 for predicting no change, though it met the bar in devices and, over all the spectra, for a change of channel", "least_change_taken_as_resolved": "0.45 eV"}, "hole barrier": {"bar": "missed, with an error of 0.23 eV in a change of contact in spectra, against 0.20 for predicting no change, though it met the bar in devices and, over all the spectra, for a change of channel", "least_change_taken_as_resolved": "0.45 eV"}}, "failed": {"a barrier's change between two contacts, against spectra": "an error in a change of 0.23 eV, against a bar of 0.40 and 0.20 for predicting no change, though it beat that against devices"}}, "limits": "This is an ideal, clean and static contact to an undoped sheet, unlike a metal that is evaporated straight onto one. The free sheet's edges are moved rigidly, which leaves out the contact's screening of the gap and the mixing of their states. Barriers read from transistors can be far lower. Only pure Fe, Co and Ni have spin, and no charge density wave is looked for, though a contact's free top layer can relax into one. The sheet can shift one thin slab's work function by up to about 0.3 eV.", "definitions": "The electron barrier is the sheet's conduction edge less the Fermi level, and the hole barrier the Fermi level less its valence edge. The spacing is between the two facing planes of atoms. The work of separation parts the two without letting either relax.", "free_sheet": {"structure": "β", "lattice_A": [3.604, 3.604], "ionisation_energy_eV": 7.379, "electron_affinity_eV": 4.498}, "values": {"electron_barrier_eV": 0.624, "hole_barrier_eV": 2.258, "work_function_of_slab_underside_eV": 5.231, "vacuum_level_change_on_adding_sheet_eV": -0.093, "rigid_work_of_separation_J_per_m2": 0.24, "spacing_between_outer_planes_A": 3.393}, "cells": [{"contact_thickness": "2 layers", "contact_strains": [-0.0252, -0.0252], "area_A2": 146.2, "weight": 0.607, "values": {"electron_barrier_eV": 0.547, "hole_barrier_eV": 2.334, "work_function_of_slab_underside_eV": 5.146, "vacuum_level_change_on_adding_sheet_eV": -0.084, "rigid_work_of_separation_J_per_m2": 0.244, "spacing_between_outer_planes_A": 3.401}, "largest_force_eV_per_A": 0.034, "structure_from_learned_potential": {"cell_A": [[-3.604, 12.483, 0.0], [-9.009, -9.363, 0.0], [0.0, 0.0, 33.35]], "symbols": ["Zr", "Zr", "N", "N", "Cl", "Cl", "Zr", "Zr", "N", "N", "Cl", "Cl", "Zr", "Zr", "N", "N", "Cl", "Cl", "Zr", "Zr", "N", "N", "Cl", "Cl", "Zr", "Zr", "N", "N", "Cl", "Cl", "Zr", "Zr", "N", "N", "Cl", "Cl", "Zr", "Zr", "N", "N", "Cl", "Cl", "Zr", "Zr", "N", "N", "Cl", "Cl", "Zr", "Zr", "N", "N", "Cl", "Cl", "Zr", "Zr", "N", "N", "Cl", "Cl", "Zr", "Zr", "N", "N", "Cl", "Cl", "Zr", "Zr", "N", "N", "Cl", "Cl", "Zr", "Zr", "N", "N", "Cl", "Cl", "Se", "Se", "Se", "Se", "Se", "Se", "Se", "Se", "Se", "Se", "Se", "Se", "Se", "Se", "Se", "Se", "V", "V", "V", "V", "V", "V", "V", "V", "V", "V", "V", "V", "V", "V", "V", "V", "Se", "Se", "Se", "Se", "Se", "Se", "Se", "Se", "Se", "Se", "Se", "Se", "Se", "Se", "Se", "Se", "Se", "Se", "Se", "Se", "Se", "Se", "Se", "Se", "Se", "Se", "Se", "Se", "Se", "Se", "Se", "Se", "V", "V", "V", "V", "V", "V", "V", "V", "V", "V", "V", "V", "V", "V", "V", "V", "Se", "Se", "Se", "Se", "Se", "Se", "Se", "Se", "Se", "Se", "Se", "Se", "Se", "Se", "Se", "Se"], "positions_A": [[-13.186, -1.287, 24.546], [-11.386, -0.248, 21.926], [-13.188, -1.289, 22.371], [-11.384, -0.249, 24.088], [-13.187, 0.793, 26.347], [-13.185, 0.795, 20.106], [-14.984, 1.833, 24.546], [-13.185, 2.875, 21.926], [-14.984, 1.831, 22.372], [-13.183, 2.874, 24.089], [-14.986, 3.913, 26.349], [-14.975, 3.917, 20.116], [-16.786, 4.953, 24.549], [-14.987, 5.996, 21.931], [-16.785, 4.951, 22.376], [-14.985, 5.995, 24.092], [-16.791, 7.034, 26.35], [-16.791, 7.034, 20.125], [-11.382, 1.833, 24.544], [-9.581, 2.872, 21.926], [-11.382, 1.832, 22.369], [-9.58, 2.871, 24.088], [-11.384, 3.912, 26.348], [-11.38, 3.918, 20.107], [-13.182, 4.955, 24.547], [-11.383, 5.996, 21.927], [-13.182, 4.956, 22.372], [-11.381, 5.995, 24.09], [-13.186, 7.035, 26.349], [-13.184, 7.05, 20.114], [-14.986, 8.077, 24.548], [-13.186, 9.116, 21.928], [-14.987, 8.077, 22.375], [-13.185, 9.115, 24.091], [-14.991, 10.156, 26.348], [-14.996, 10.163, 20.112], [-9.581, 4.953, 24.546], [-7.782, 5.992, 21.928], [-9.582, 4.953, 22.372], [-7.78, 5.992, 24.091], [-9.583, 7.033, 26.349], [-9.587, 7.037, 20.106], [-11.382, 8.076, 24.547], [-9.582, 9.114, 21.927], [-11.382, 8.077, 22.373], [-9.58, 9.114, 24.091], [-11.386, 10.155, 26.349], [-11.378, 10.161, 20.106], [-13.185, 11.197, 24.546], [-11.382, 12.233, 21.927], [-13.185, 11.196, 22.371], [-11.382, 12.232, 24.09], [-13.188, 13.274, 26.347], [-13.184, 13.273, 20.106], [-5.979, 4.953, 24.548], [-4.18, 5.993, 21.93], [-5.98, 4.951, 22.375], [-4.178, 5.993, 24.091], [-5.981, 7.034, 26.349], [-5.99, 7.028, 20.112], [-7.779, 8.074, 24.547], [-5.98, 9.114, 21.927], [-7.781, 8.072, 22.373], [-5.979, 9.114, 24.09], [-7.781, 10.154, 26.349], [-7.773, 10.15, 20.107], [-9.579, 11.195, 24.547], [-7.778, 12.235, 21.929], [-9.578, 11.193, 22.373], [-7.777, 12.234, 24.091], [-9.583, 13.274, 26.349], [-9.57, 13.268, 20.115], [-11.382, 14.314, 24.546], [-9.581, 15.354, 21.931], [-11.382, 14.312, 22.372], [-9.58, 15.353, 24.092], [-11.386, 16.394, 26.349], [-11.388, 16.387, 20.113], [-2.704, 9.358, 16.612], [-4.947, 7.017, 16.591], [-1.805, 6.228, 16.589], [-7.197, 4.689, 16.589], [-4.056, 3.901, 16.559], [-0.916, 3.113, 16.584], [-9.459, 2.349, 16.61], [-6.309, 1.576, 16.582], [-3.17, 0.789, 16.58], [-0.014, 0.001, 16.608], [-8.562, -0.779, 16.612], [-5.416, -1.55, 16.614], [-2.26, -2.337, 16.611], [-7.665, -3.908, 16.618], [-4.502, -4.678, 16.62], [-6.76, -7.021, 16.614], [-3.144, 7.542, 15.006], [-5.406, 5.206, 14.984], [-2.248, 4.414, 14.982], [-7.671, 2.868, 15.002], [-4.514, 2.078, 14.978], [-1.356, 1.285, 14.998], [-9.91, 0.52, 15.023], [-6.764, -0.262, 15.014], [-3.616, -1.051, 15.013], [-4.058, 10.653, 15.022], [-9.001, -2.608, 15.018], [-5.859, -3.386, 15.032], [-6.31, 8.32, 15.02], [-8.108, -5.728, 15.017], [-8.563, 5.988, 15.02], [-10.818, 3.64, 15.022], [-10.351, -1.297, 13.435], [-3.598, 5.73, 13.411], [-9.446, -4.42, 13.424], [-5.866, 3.386, 13.408], [-2.7, 2.594, 13.406], [-8.556, -7.544, 13.431], [-8.114, 1.041, 13.432], [-4.962, 0.249, 13.42], [-1.805, -0.533, 13.43], [-11.263, 1.82, 13.443], [-7.204, -2.084, 13.438], [-4.06, -2.866, 13.438], [-4.505, 8.844, 13.434], [-6.306, -5.196, 13.439], [-6.765, 6.513, 13.425], [-9.019, 4.171, 13.433], [-2.703, 9.363, 10.173], [-4.955, 7.022, 10.173], [-1.802, 6.242, 10.173], [-7.207, 4.681, 10.173], [-4.054, 3.901, 10.173], [-0.901, 3.121, 10.173], [-9.46, 2.341, 10.173], [-6.306, 1.56, 10.173], [-3.153, 0.78, 10.173], [0.0, 0.0, 10.173], [-8.559, -0.78, 10.173], [-5.406, -1.56, 10.173], [-2.252, -2.341, 10.173], [-7.658, -3.901, 10.173], [-4.505, -4.681, 10.173], [-6.757, -7.022, 10.173], [-3.153, 7.542, 8.589], [-5.406, 5.201, 8.589], [-2.252, 4.421, 8.589], [-7.658, 2.861, 8.589], [-4.505, 2.081, 8.589], [-1.351, 1.3, 8.589], [-9.91, 0.52, 8.589], [-6.757, -0.26, 8.589], [-3.604, -1.04, 8.589], [-4.054, 10.663, 8.589], [-9.009, -2.601, 8.589], [-5.856, -3.381, 8.589], [-6.306, 8.322, 8.589], [-8.108, -5.722, 8.589], [-8.559, 5.982, 8.589], [-10.811, 3.641, 8.589], [-10.36, -1.3, 7.0], [-3.604, 5.722, 7.0], [-9.46, -4.421, 7.0], [-5.856, 3.381, 7.0], [-2.703, 2.601, 7.0], [-8.559, -7.542, 7.0], [-8.108, 1.04, 7.0], [-4.955, 0.26, 7.0], [-1.802, -0.52, 7.0], [-11.261, 1.82, 7.0], [-7.207, -2.081, 7.0], [-4.054, -2.861, 7.0], [-4.505, 8.842, 7.0], [-6.306, -5.201, 7.0], [-6.757, 6.502, 7.0], [-9.009, 4.161, 7.0]]}, "structure_after_dft": {"cell_A": [[-3.604, 12.483, 0.0], [-9.009, -9.363, 0.0], [0.0, 0.0, 33.35]], "symbols": ["Zr", "Zr", "N", "N", "Cl", "Cl", "Zr", "Zr", "N", "N", "Cl", "Cl", "Zr", "Zr", "N", "N", "Cl", "Cl", "Zr", "Zr", "N", "N", "Cl", "Cl", "Zr", "Zr", "N", "N", "Cl", "Cl", "Zr", "Zr", "N", "N", "Cl", "Cl", "Zr", "Zr", "N", "N", "Cl", "Cl", "Zr", "Zr", "N", "N", "Cl", "Cl", "Zr", "Zr", "N", "N", "Cl", "Cl", "Zr", "Zr", "N", "N", "Cl", "Cl", "Zr", "Zr", "N", "N", "Cl", "Cl", "Zr", "Zr", "N", "N", "Cl", "Cl", "Zr", "Zr", "N", "N", "Cl", "Cl", "Se", "Se", "Se", "Se", "Se", "Se", "Se", "Se", "Se", "Se", "Se", "Se", "Se", "Se", "Se", "Se", "V", "V", "V", "V", "V", "V", "V", "V", "V", "V", "V", "V", "V", "V", "V", "V", "Se", "Se", "Se", "Se", "Se", "Se", "Se", "Se", "Se", "Se", "Se", "Se", "Se", "Se", "Se", "Se", "Se", "Se", "Se", "Se", "Se", "Se", "Se", "Se", "Se", "Se", "Se", "Se", "Se", "Se", "Se", "Se", "V", "V", "V", "V", "V", "V", "V", "V", "V", "V", "V", "V", "V", "V", "V", "V", "Se", "Se", "Se", "Se", "Se", "Se", "Se", "Se", "Se", "Se", "Se", "Se", "Se", "Se", "Se", "Se"], "positions_A": [[-13.186, -1.287, 24.45], [-11.384, -0.247, 21.827], [-13.188, -1.287, 22.282], [-11.384, -0.247, 23.996], [-13.184, 0.794, 26.253], [-13.184, 0.795, 20.024], [-14.985, 1.833, 24.45], [-13.183, 2.875, 21.828], [-14.984, 1.833, 22.282], [-13.183, 2.875, 23.996], [-14.985, 3.914, 26.254], [-14.973, 3.917, 20.032], [-16.787, 4.953, 24.451], [-14.985, 5.996, 21.831], [-16.786, 4.953, 22.284], [-14.985, 5.996, 23.997], [-16.788, 7.035, 26.254], [-16.791, 7.034, 20.037], [-11.382, 1.833, 24.449], [-9.58, 2.872, 21.828], [-11.382, 1.833, 22.281], [-9.58, 2.872, 23.996], [-11.382, 3.914, 26.254], [-11.378, 3.917, 20.025], [-13.182, 4.955, 24.451], [-11.381, 5.996, 21.828], [-13.182, 4.957, 22.283], [-11.381, 5.996, 23.997], [-13.184, 7.035, 26.254], [-13.182, 7.049, 20.031], [-14.987, 8.076, 24.451], [-13.185, 9.116, 21.829], [-14.987, 8.078, 22.284], [-13.185, 9.116, 23.997], [-14.987, 10.156, 26.254], [-14.996, 10.164, 20.03], [-9.58, 4.954, 24.451], [-7.78, 5.994, 21.829], [-9.581, 4.954, 22.283], [-7.779, 5.994, 23.997], [-9.58, 7.034, 26.255], [-9.585, 7.035, 20.023], [-11.382, 8.076, 24.451], [-9.58, 9.115, 21.828], [-11.382, 8.078, 22.283], [-9.58, 9.115, 23.998], [-11.383, 10.156, 26.255], [-11.38, 10.16, 20.023], [-13.185, 11.196, 24.45], [-11.381, 12.234, 21.828], [-13.185, 11.196, 22.282], [-11.382, 12.234, 23.996], [-13.184, 13.276, 26.253], [-13.185, 13.272, 20.024], [-5.978, 4.953, 24.451], [-4.178, 5.994, 21.83], [-5.98, 4.952, 22.284], [-4.177, 5.995, 23.997], [-5.977, 7.035, 26.254], [-5.99, 7.03, 20.028], [-7.779, 8.075, 24.451], [-5.978, 9.115, 21.828], [-7.78, 8.074, 22.283], [-5.978, 9.116, 23.997], [-7.778, 10.156, 26.255], [-7.772, 10.151, 20.023], [-9.58, 11.195, 24.451], [-7.777, 12.235, 21.83], [-9.578, 11.194, 22.283], [-7.778, 12.235, 23.997], [-9.58, 13.276, 26.254], [-9.571, 13.266, 20.031], [-11.382, 14.314, 24.45], [-9.58, 15.355, 21.831], [-11.382, 14.313, 22.282], [-9.58, 15.355, 23.997], [-11.382, 16.396, 26.254], [-11.388, 16.385, 20.03], [-2.69, 9.37, 16.663], [-4.942, 7.044, 16.606], [-1.776, 6.248, 16.61], [-7.219, 4.699, 16.608], [-4.051, 3.903, 16.52], [-0.887, 3.099, 16.596], [-9.475, 2.353, 16.659], [-6.337, 1.561, 16.594], [-3.159, 0.76, 16.586], [0.004, -0.017, 16.65], [-8.562, -0.779, 16.65], [-5.42, -1.566, 16.648], [-2.254, -2.346, 16.648], [-7.648, -3.913, 16.662], [-4.507, -4.673, 16.667], [-6.755, -7.022, 16.659], [-3.101, 7.617, 15.027], [-5.467, 5.291, 15.023], [-2.146, 4.452, 15.019], [-7.758, 2.881, 15.026], [-4.556, 1.994, 15.016], [-1.29, 1.222, 15.02], [-9.915, 0.545, 15.038], [-6.802, -0.33, 15.036], [-3.637, -1.129, 15.041], [-4.037, 10.638, 15.038], [-8.918, -2.602, 15.043], [-5.863, -3.399, 15.051], [-6.367, 8.363, 15.042], [-8.028, -5.722, 15.039], [-8.603, 6.049, 15.045], [-10.81, 3.656, 15.038], [-10.332, -1.293, 13.466], [-3.592, 5.738, 13.49], [-9.414, -4.416, 13.442], [-5.877, 3.39, 13.489], [-2.695, 2.588, 13.498], [-8.545, -7.541, 13.452], [-8.116, 1.039, 13.464], [-4.973, 0.22, 13.448], [-1.808, -0.55, 13.464], [-11.262, 1.825, 13.465], [-7.195, -2.096, 13.426], [-4.073, -2.873, 13.427], [-4.51, 8.844, 13.466], [-6.301, -5.189, 13.423], [-6.784, 6.533, 13.44], [-9.026, 4.188, 13.451], [-2.703, 9.363, 10.298], [-4.955, 7.022, 10.298], [-1.802, 6.242, 10.298], [-7.207, 4.681, 10.298], [-4.054, 3.901, 10.298], [-0.901, 3.121, 10.298], [-9.46, 2.341, 10.298], [-6.306, 1.56, 10.298], [-3.153, 0.78, 10.298], [0.0, 0.0, 10.298], [-8.559, -0.78, 10.298], [-5.406, -1.56, 10.298], [-2.252, -2.341, 10.298], [-7.658, -3.901, 10.298], [-4.505, -4.681, 10.298], [-6.757, -7.022, 10.298], [-3.153, 7.542, 8.724], [-5.406, 5.201, 8.724], [-2.252, 4.421, 8.724], [-7.658, 2.861, 8.724], [-4.505, 2.081, 8.724], [-1.351, 1.3, 8.724], [-9.91, 0.52, 8.724], [-6.757, -0.26, 8.724], [-3.604, -1.04, 8.724], [-4.054, 10.663, 8.724], [-9.009, -2.601, 8.724], [-5.856, -3.381, 8.724], [-6.306, 8.322, 8.724], [-8.108, -5.722, 8.724], [-8.559, 5.982, 8.724], [-10.811, 3.641, 8.724], [-10.36, -1.3, 7.131], [-3.604, 5.722, 7.131], [-9.46, -4.421, 7.131], [-5.856, 3.381, 7.131], [-2.703, 2.601, 7.131], [-8.559, -7.542, 7.131], [-8.108, 1.04, 7.131], [-4.955, 0.26, 7.131], [-1.802, -0.52, 7.131], [-11.261, 1.82, 7.131], [-7.207, -2.081, 7.131], [-4.054, -2.861, 7.131], [-4.505, 8.842, 7.131], [-6.306, -5.201, 7.131], [-6.757, 6.502, 7.131], [-9.009, 4.161, 7.131]]}}, {"contact_thickness": "2 layers", "contact_strains": [0.039, 0.039], "area_A2": 134.96, "weight": 0.393, "values": {"electron_barrier_eV": 0.742, "hole_barrier_eV": 2.139, "work_function_of_slab_underside_eV": 5.364, "vacuum_level_change_on_adding_sheet_eV": -0.107, "rigid_work_of_separation_J_per_m2": 0.233, "spacing_between_outer_planes_A": 3.381}, "largest_force_eV_per_A": 0.022, "structure_from_learned_potential": {"cell_A": [[0.0, 12.483, 0.0], [-10.811, -6.242, 0.0], [0.0, 0.0, 32.809]], "symbols": ["Zr", "Zr", "N", "N", "Cl", "Cl", "Zr", "Zr", "N", "N", "Cl", "Cl", "Zr", "Zr", "N", "N", "Cl", "Cl", "Zr", "Zr", "N", "N", "Cl", "Cl", "Zr", "Zr", "N", "N", "Cl", "Cl", "Zr", "Zr", "N", "N", "Cl", "Cl", "Zr", "Zr", "N", "N", "Cl", "Cl", "Zr", "Zr", "N", "N", "Cl", "Cl", "Zr", "Zr", "N", "N", "Cl", "Cl", "Zr", "Zr", "N", "N", "Cl", "Cl", "Zr", "Zr", "N", "N", "Cl", "Cl", "Zr", "Zr", "N", "N", "Cl", "Cl", "Se", "Se", "Se", "Se", "Se", "Se", "Se", "Se", "Se", "Se", "Se", "Se", "Se", "V", "V", "V", "V", "V", "V", "V", "V", "V", "V", "V", "V", "V", "Se", "Se", "Se", "Se", "Se", "Se", "Se", "Se", "Se", "Se", "Se", "Se", "Se", "Se", "Se", "Se", "Se", "Se", "Se", "Se", "Se", "Se", "Se", "Se", "Se", "Se", "V", "V", "V", "V", "V", "V", "V", "V", "V", "V", "V", "V", "V", "Se", "Se", "Se", "Se", "Se", "Se", "Se", "Se", "Se", "Se", "Se", "Se", "Se"], "positions_A": [[-14.861, 4.278, 24.004], [-13.06, 5.317, 21.389], [-14.861, 4.276, 21.831], [-13.06, 5.317, 23.552], [-14.867, 6.359, 25.806], [-14.868, 6.351, 19.572], [-11.256, 4.279, 24.009], [-9.457, 5.321, 21.389], [-11.256, 4.278, 21.838], [-9.455, 5.321, 23.552], [-11.261, 6.36, 25.809], [-11.266, 6.359, 19.586], [-13.062, 7.4, 24.005], [-11.261, 8.438, 21.385], [-13.064, 7.398, 21.832], [-11.26, 8.438, 23.548], [-13.063, 9.479, 25.806], [-13.068, 9.474, 19.564], [-14.861, 10.521, 24.002], [-13.06, 11.559, 21.382], [-14.861, 10.52, 21.828], [-13.059, 11.557, 23.547], [-14.861, 12.6, 25.806], [-14.852, 12.601, 19.562], [-9.455, 7.403, 24.004], [-7.654, 8.44, 21.381], [-9.456, 7.402, 21.832], [-7.652, 8.44, 23.545], [-9.457, 9.48, 25.804], [-9.462, 9.483, 19.566], [-11.257, 10.52, 24.002], [-9.457, 11.56, 21.381], [-11.258, 10.518, 21.828], [-9.456, 11.558, 23.544], [-11.258, 12.597, 25.806], [-11.247, 12.598, 19.569], [-13.056, 13.639, 24.004], [-11.256, 14.681, 21.388], [-13.055, 13.637, 21.832], [-11.254, 14.679, 23.551], [-13.061, 15.719, 25.808], [-13.05, 15.715, 19.582], [-5.85, 7.401, 24.002], [-4.047, 8.438, 21.384], [-5.848, 7.4, 21.828], [-4.046, 8.437, 23.548], [-5.854, 9.481, 25.804], [-5.849, 9.478, 19.564], [-7.653, 10.521, 23.999], [-5.852, 11.561, 21.381], [-7.653, 10.52, 21.825], [-5.852, 11.56, 23.544], [-7.656, 12.6, 25.804], [-7.65, 12.604, 19.563], [-9.452, 13.641, 24.003], [-7.655, 14.685, 21.383], [-9.452, 13.64, 21.83], [-7.653, 14.684, 23.547], [-9.456, 15.722, 25.808], [-9.45, 15.732, 19.582], [-5.852, 13.642, 24.001], [-4.053, 14.682, 21.382], [-5.854, 13.642, 21.827], [-4.052, 14.682, 23.547], [-5.855, 15.723, 25.806], [-5.856, 15.732, 19.563], [-7.651, 16.766, 24.005], [-5.852, 17.805, 21.382], [-7.652, 16.767, 21.832], [-5.85, 17.804, 23.547], [-7.654, 18.846, 25.807], [-7.655, 18.857, 19.572], [-0.002, -0.011, 16.074], [-0.83, 3.351, 16.112], [-3.324, 0.956, 16.102], [-5.825, -1.439, 16.112], [-8.319, -3.853, 16.109], [-1.673, 6.723, 16.111], [-4.164, 4.315, 16.13], [-6.666, 1.913, 16.113], [-9.158, -0.486, 16.112], [-2.498, 10.087, 16.081], [-4.996, 7.682, 16.118], [-7.497, 5.268, 16.103], [-9.995, 2.877, 16.079], [-1.398, 1.443, 14.594], [-2.229, 4.79, 14.62], [-4.725, 2.399, 14.617], [-7.219, -0.009, 14.605], [-9.706, -2.41, 14.604], [-3.063, 8.147, 14.603], [-5.546, 5.753, 14.62], [-8.04, 3.35, 14.596], [-10.541, 0.938, 14.597], [-3.904, -0.962, 14.594], [-6.381, -3.366, 14.607], [-8.866, 6.722, 14.59], [-0.565, 10.555, 14.57], [-1.949, -0.481, 13.09], [-2.779, 2.88, 13.109], [-5.274, 0.479, 13.105], [-7.764, -1.929, 13.107], [-10.256, -4.324, 13.098], [-3.609, 6.228, 13.113], [-6.095, 3.834, 13.11], [-8.596, 1.428, 13.101], [-0.284, 5.269, 13.108], [-4.443, 9.594, 13.103], [-6.924, 7.193, 13.106], [-9.42, 4.792, 13.09], [-1.118, 8.626, 13.094], [0.0, 0.0, 10.008], [-0.832, 3.361, 10.008], [-3.326, 0.96, 10.008], [-5.821, -1.44, 10.008], [-8.316, -3.841, 10.008], [-1.663, 6.722, 10.008], [-4.158, 4.321, 10.008], [-6.653, 1.92, 10.008], [-9.148, -0.48, 10.008], [-2.495, 10.083, 10.008], [-4.99, 7.682, 10.008], [-7.484, 5.281, 10.008], [-9.979, 2.881, 10.008], [-1.386, 1.44, 8.51], [-2.218, 4.801, 8.51], [-4.712, 2.401, 8.51], [-7.207, 0.0, 8.51], [-9.702, -2.401, 8.51], [-3.049, 8.162, 8.51], [-5.544, 5.762, 8.51], [-8.039, 3.361, 8.51], [-10.534, 0.96, 8.51], [-3.881, -0.96, 8.51], [-6.376, -3.361, 8.51], [-8.87, 6.722, 8.51], [-0.554, 10.563, 8.51], [-1.94, -0.48, 7.0], [-2.772, 2.881, 7.0], [-5.267, 0.48, 7.0], [-7.762, -1.92, 7.0], [-10.256, -4.321, 7.0], [-3.604, 6.242, 7.0], [-6.098, 3.841, 7.0], [-8.593, 1.44, 7.0], [-0.277, 5.281, 7.0], [-4.435, 9.603, 7.0], [-6.93, 7.202, 7.0], [-9.425, 4.801, 7.0], [-1.109, 8.642, 7.0]]}, "structure_after_dft": {"cell_A": [[0.0, 12.483, 0.0], [-10.811, -6.242, 0.0], [0.0, 0.0, 32.809]], "symbols": ["Zr", "Zr", "N", "N", "Cl", "Cl", "Zr", "Zr", "N", "N", "Cl", "Cl", "Zr", "Zr", "N", "N", "Cl", "Cl", "Zr", "Zr", "N", "N", "Cl", "Cl", "Zr", "Zr", "N", "N", "Cl", "Cl", "Zr", "Zr", "N", "N", "Cl", "Cl", "Zr", "Zr", "N", "N", "Cl", "Cl", "Zr", "Zr", "N", "N", "Cl", "Cl", "Zr", "Zr", "N", "N", "Cl", "Cl", "Zr", "Zr", "N", "N", "Cl", "Cl", "Zr", "Zr", "N", "N", "Cl", "Cl", "Zr", "Zr", "N", "N", "Cl", "Cl", "Se", "Se", "Se", "Se", "Se", "Se", "Se", "Se", "Se", "Se", "Se", "Se", "Se", "V", "V", "V", "V", "V", "V", "V", "V", "V", "V", "V", "V", "V", "Se", "Se", "Se", "Se", "Se", "Se", "Se", "Se", "Se", "Se", "Se", "Se", "Se", "Se", "Se", "Se", "Se", "Se", "Se", "Se", "Se", "Se", "Se", "Se", "Se", "Se", "V", "V", "V", "V", "V", "V", "V", "V", "V", "V", "V", "V", "V", "Se", "Se", "Se", "Se", "Se", "Se", "Se", "Se", "Se", "Se", "Se", "Se", "Se"], "positions_A": [[-14.854, 4.264, 23.931], [-13.051, 5.304, 21.313], [-14.853, 4.262, 21.763], [-13.052, 5.305, 23.479], [-14.855, 6.346, 25.734], [-14.862, 6.332, 19.513], [-11.249, 4.265, 23.933], [-9.447, 5.308, 21.313], [-11.248, 4.265, 21.767], [-9.447, 5.308, 23.479], [-11.25, 6.347, 25.735], [-11.26, 6.345, 19.513], [-13.053, 7.386, 23.932], [-11.252, 8.426, 21.308], [-13.055, 7.385, 21.764], [-11.252, 8.426, 23.477], [-13.052, 9.466, 25.735], [-13.065, 9.462, 19.506], [-14.854, 10.508, 23.932], [-13.052, 11.547, 21.308], [-14.854, 10.508, 21.764], [-13.052, 11.546, 23.477], [-14.852, 12.588, 25.736], [-14.848, 12.587, 19.498], [-9.448, 7.388, 23.931], [-7.647, 8.427, 21.306], [-9.45, 7.389, 21.763], [-7.646, 8.427, 23.475], [-9.448, 9.467, 25.734], [-9.454, 9.47, 19.501], [-11.25, 10.507, 23.93], [-9.448, 11.546, 21.305], [-11.252, 10.506, 21.761], [-9.448, 11.546, 23.475], [-11.248, 12.586, 25.734], [-11.238, 12.585, 19.508], [-13.051, 13.626, 23.932], [-11.247, 14.667, 21.313], [-13.049, 13.625, 21.764], [-11.248, 14.667, 23.478], [-13.051, 15.708, 25.735], [-13.04, 15.698, 19.517], [-5.844, 7.387, 23.931], [-4.041, 8.425, 21.308], [-5.843, 7.387, 21.763], [-4.041, 8.425, 23.477], [-5.844, 9.467, 25.734], [-5.842, 9.461, 19.502], [-7.646, 10.507, 23.929], [-5.844, 11.546, 21.307], [-7.646, 10.507, 21.759], [-5.844, 11.547, 23.475], [-7.646, 12.587, 25.733], [-7.642, 12.59, 19.5], [-9.446, 13.627, 23.931], [-7.645, 14.67, 21.31], [-9.444, 13.627, 21.763], [-7.645, 14.67, 23.477], [-9.447, 15.709, 25.735], [-9.438, 15.715, 19.516], [-5.845, 13.628, 23.931], [-4.044, 14.669, 21.311], [-5.845, 13.628, 21.762], [-4.044, 14.669, 23.478], [-5.844, 15.709, 25.735], [-5.844, 15.718, 19.505], [-7.645, 16.75, 23.932], [-5.843, 17.792, 21.309], [-7.644, 16.752, 21.765], [-5.843, 17.791, 23.478], [-7.646, 18.831, 25.735], [-7.65, 18.845, 19.513], [0.014, 0.012, 15.993], [-0.874, 3.299, 16.194], [-3.365, 0.993, 16.203], [-5.844, -1.343, 16.207], [-8.307, -3.855, 16.018], [-1.59, 6.639, 16.137], [-4.146, 4.276, 16.217], [-6.62, 1.942, 16.208], [-9.125, -0.501, 16.074], [-2.623, 10.076, 16.111], [-4.994, 7.684, 16.04], [-7.397, 5.239, 16.187], [-9.971, 2.978, 16.061], [-1.579, 1.478, 14.632], [-2.311, 4.667, 14.63], [-4.715, 2.414, 14.622], [-7.118, 0.142, 14.635], [-9.964, -2.609, 14.555], [-3.0, 7.822, 14.698], [-5.445, 5.609, 14.644], [-7.843, 3.326, 14.61], [-10.231, 1.082, 14.706], [-3.982, -0.772, 14.612], [-6.399, -3.008, 14.571], [-8.552, 6.55, 14.548], [-0.898, 10.712, 14.694], [-2.04, -0.444, 13.063], [-2.811, 2.871, 13.059], [-5.285, 0.538, 13.053], [-7.831, -1.844, 13.142], [-10.285, -4.421, 13.134], [-3.572, 6.164, 13.074], [-6.05, 3.831, 13.057], [-8.534, 1.486, 13.064], [-0.276, 5.289, 13.226], [-4.432, 9.618, 13.231], [-6.814, 7.231, 13.149], [-9.421, 4.782, 13.214], [-1.11, 8.644, 13.249], [0.0, 0.0, 10.091], [-0.832, 3.361, 10.091], [-3.326, 0.96, 10.091], [-5.821, -1.44, 10.091], [-8.316, -3.841, 10.091], [-1.663, 6.722, 10.091], [-4.158, 4.321, 10.091], [-6.653, 1.92, 10.091], [-9.148, -0.48, 10.091], [-2.495, 10.083, 10.091], [-4.99, 7.682, 10.091], [-7.484, 5.281, 10.091], [-9.979, 2.881, 10.091], [-1.386, 1.44, 8.592], [-2.218, 4.801, 8.592], [-4.712, 2.401, 8.592], [-7.207, 0.0, 8.592], [-9.702, -2.401, 8.592], [-3.049, 8.162, 8.592], [-5.544, 5.762, 8.592], [-8.039, 3.361, 8.592], [-10.534, 0.96, 8.592], [-3.881, -0.96, 8.592], [-6.376, -3.361, 8.592], [-8.87, 6.722, 8.592], [-0.554, 10.563, 8.592], [-1.94, -0.48, 7.08], [-2.772, 2.881, 7.08], [-5.267, 0.48, 7.08], [-7.762, -1.92, 7.08], [-10.256, -4.321, 7.08], [-3.604, 6.242, 7.08], [-6.098, 3.841, 7.08], [-8.593, 1.44, 7.08], [-0.277, 5.281, 7.08], [-4.435, 9.603, 7.08], [-6.93, 7.202, 7.08], [-9.425, 4.801, 7.08], [-1.109, 8.642, 7.08]]}}], "notes_on_the_results": {"notes": ["in the first cell, the contact's top layer has distorted, by up to 0.11 Å, as in a charge density wave that fits this cell or by the sheet's pull, while the slab's bottom was held flat, so the barriers and the step in the vacuum level include any change that this makes in the contact", "in the second cell, the contact's top layer has distorted, by up to 0.38 Å, as in a charge density wave that fits this cell or by the sheet's pull, while the slab's bottom was held flat, so the barriers and the step in the vacuum level include any change that this makes in the contact"]}, "run_times": ["starting structure from the learned potential PET-MAD, 2 runs (150 to 174 atoms): 66 to 76 s each on 16 vCPUs (AMD EPYC).", "r²SCAN+rVV10 relaxation in our DFT code, 3 runs (150 to 174 atoms): 2,626 to 5,494 s each on 60 vCPUs (AMD EPYC, Intel Xeon).", "r²SCAN+rVV10 single point in our DFT code, 2 runs (150 to 174 atoms): 346 to 503 s each on 60 vCPUs (AMD EPYC, Intel Xeon).", "r²SCAN+rVV10 single points on the whole and its two parts in our DFT code, 2 runs (150 to 174 atoms): 166 to 305 s each on 60 vCPUs (AMD EPYC, Intel Xeon)."]}